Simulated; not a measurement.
{"formula": "NpOI", "space_group": "P4/nmm", "property": "Mössbauer parameters", "of": {"nucleus": "237Np"}, "method": {"name": "r²SCAN+rVV10", "program": "dft", "known_error": "In our tests its isomer shifts missed 6 measured ones by 6 mm/s on average, of a range of 92."}, "notes": ["The parameters are for atoms at rest. They are calculated with harder PAW data than usual. Velocities are for the γ ray of 59.54 keV. The coupling is eQVzz, for the ground level's tabulated quadrupole moment Q of +3886 mb (Stone, IAEA, INDC(NDS)-0833, 2021).", "The isomer shift is against NpAl₂, from the density at the nucleus by a straight line that is fitted to the measured shifts of 6 sites. So few sites, of which only one is in a metal, make the known error itself unsure. The one of Np(VI) was missed by 16 mm/s when it was left out of the fit. We haven't compared this nucleus's calculated couplings with measured ones.", "Spin–orbit coupling is left out, which can move the gradients at and beside Np and I. In our tests it moved some heavy elements' by next to nothing, and Bi's in Bi₂Se₃ by over half.", "The gradients are those of the magnetic state, whose order, uneven filling of the orbitals or slight distortion can give a site a gradient or an asymmetry that the structure's symmetry forbids.", "The remaining notes are on the crystal's structure and ground state.", "A partly filled 5f shell has several states in r²SCAN, and a calculation can end in one that is up to 0.1 eV per atom above the lowest, with another gap and another ranking of the magnetic orders.", "The ground state's moments on neptunium are the spins alone, without the orbital moments that spin–orbit coupling brings. The real moments on neptunium, and their order, may be quite different, or they may vanish.", "r²SCAN puts the filled 5f levels of neptunium too high and the empty ones too low, so the real gap may be much wider than r²SCAN's, as it was by 1.5 to 2 eV in our tests of three dioxides.", "With spin–orbit coupling a gap in r²SCAN+rVV10 is usually too narrow, so it needn't be nearer the real one than the gap without.", "r²SCAN+rVV10 can choose the wrong magnetic order, or give one to a crystal that really has none."], "caution": "The crystal's structure or ground state is in some doubt; see the notes after the results.", "values": {"sites": {"Np": {"isomer_shift_mm_per_s": 26, "quadrupole_coupling_mm_per_s": null}}}, "structure": {"origin_choice": 2, "cell": {"a": 4.08, "c": 8.918}, "sites": [["Np", "2c", 0.25, 0.25, 0.127], ["O", "2a", 0.75, 0.25, 0], ["I", "2c", 0.25, 0.25, 0.6717]], "relaxed_in": "r²SCAN+rVV10", "starting_structure": "a measured one from the Crystallography Open Database"}, "ground_state": {"method": "r²SCAN+rVV10", "program": "dft", "energy_above_hull_meV_per_atom": 0, "magnetic_order": "antiferromagnetic", "kind_of_order_is_decided_in_this_method": false}, "notes_on_the_results": {"notes": ["At Np the calculation gives a quadrupole coupling eQVzz of +71.53 mm/s, from Vzz = +36.6 along c and η = 0.02, with Vzz in 10²¹ V/m².", "No quadrupole coupling is given as a value, since the f shell may be partly filled, and this calculation can't be relied on for which of its orbitals are filled.", "No hyperfine field is given, since at Np it usually comes mostly from the 5f electrons' orbital moment, which needs spin–orbit coupling.", "The remaining notes are on the crystal's structure and ground state.", "The magnetic order is undecided, since the states that were compared may fill their orbitals differently.", "In rougher runs, whose k-points may differ, another magnetic order has nearly the lowest one's energy, and a gap in r²SCAN+rVV10 that is about 0.3 eV narrower. Relaxing the crystal in its magnetic order failed or led to another order, so its structure is not its own minimum.", "An earlier run with moments ended about 11 meV per atom below the ground state that is given, in a state of the electrons that the final runs didn't find again. So the crystal's energy is probably too high by about that, and the differences between its magnetic orders are in doubt."]}, "run_times": {"this_property": ["r²SCAN+rVV10 single point with electric field gradients (12 atoms, 126 k-points, spin-polarised, 800 eV cutoff): 2.4 min on 16 vCPUs (AMD EPYC)."]}}